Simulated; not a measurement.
{"formula": "Ba2MgBi2", "space_group": "Cmc2_1", "property": "point defect", "of": {"defect": "Li on Mg's site"}, "method": {"name": "HSE06 supercell at one k-point, with the atoms held where r²SCAN+rVV10 left them after a search in PBEsol, and corrected for its size", "program": "VASP 6.6.1, with our DFT code for the band gap and the permittivities, and pydefect 0.10.1 for the correction"}, "notes": ["Charges from +1 to −1 were calculated, in a supercell of 50 atoms whose images lie 12.9 Å apart. There, at one mean-value k-point, away from Γ, VASP relaxed nine defect structures with PBEsol, and then, with r²SCAN+rVV10, the best at each charge that the defect held. A relaxation stops, often at its first step in the second functional, once it is predicted to gain under 4 meV more in the first or 8 meV in the second, and that gain is counted. One that runs out of steps may have up to 50 meV left. The size correction (after Kumagai and Oba) uses a static permittivity of 16.1 to 16.4 by axis.", "Only the nearest neighbours are listed, so longer bonds may be left out.", "The remaining notes are on the crystal's structure and ground state.", "The ground state's two gaps alone don't show whether spin–orbit coupling has inverted the bands.", "Without spin–orbit coupling, the gap in r²SCAN+rVV10 of a compound of Pb, Bi or Po can be far wider than the real one, as it is in PbTe and Bi₂Te₃.", "With spin–orbit coupling a gap in r²SCAN+rVV10 is usually too narrow, unless the bands are inverted, so it needn't be nearer the real one than the gap without."], "caution": "Some of these results are doubtful; see the notes after them.", "values": {"host_band_gap_eV": 0.95, "stable_charges": [0, -1], "transition_levels": [{"charges": "0/-1", "above_valence_band_eV": null, "below_conduction_band_eV": null}]}, "structure": {"cell": {"a": 4.996, "b": 18.659, "c": 8.538}, "sites": [["Ba", "4a", 0, 0.0325, 0], ["Ba", "4a", 0, 0.205, 0.3254], ["Mg", "4a", 0, 0.4076, 0.148], ["Bi", "4a", 0, 0.1686, 0.7278], ["Bi", "4a", 0, 0.4372, 0.7929]], "relaxed_in": "r²SCAN+rVV10", "starting_structure": "a calculated one from the Open Quantum Materials Database"}, "ground_state": {"method": "r²SCAN+rVV10", "program": "our DFT code", "energy_above_hull_meV_per_atom": 0, "magnetic_order": "none"}, "notes_on_the_results": {"notes": ["VASP then ran HSE06 on three of the defect's structures and on the perfect cell, with the atoms held. Those are the states that were stable in r²SCAN or might become so, and the hybrid hasn't tested any other charge. The valence-band top is the perfect cell's highest level, moved by r²SCAN's step from its k-point to the true top, and the gap of 1.0 eV is HSE06's by our DFT code. These values leave out spin–orbit coupling, which narrows the ground state's gap by 0.42 eV.", "A carrier is widely spread in the hybrid. In so small a cell its exchange with itself and the size correction then make its level too deep, so that isn't settled. In our tests such acceptors came out 0.15 to 0.35 eV deeper than measured.", "As the Fermi level rises through the gap, the defect's charge goes from 0 to −1. (0/−1) isn't settled, and came out 0.02 eV above the valence-band top and 0.93 eV below the conduction-band bottom. No positive state was found to be stable in the gap (though the crossing (+1/0) lies only 0.15 eV inside the valence band).", "Counting from the valence-band top, the study from r²SCAN+rVV10's energies, in the same gap, has (0/−1) shallow, about 0.02 eV from the valence-band top by a hydrogen-like model.", "At a charge of −1, it has 4 Bi at 2.94 to 3.24 Å and 1 Ba at 3.58 Å, where Mg had 4 Bi at 2.95 to 3.15 Å and 1 Ba at 3.64 Å. At a charge of 0, with one unpaired electron, it has 4 Bi at 2.92 to 3.24 Å, where Mg had 4 Bi at 2.95 to 3.15 Å.", "At a charge of 0 a carrier has a wide orbital, which in so small a cell gains up to 0.07 eV too much by exchange with itself, so it may be bound that much less.", "Another form of this crystal is 3 meV per atom lower, so this one may be unstable to a distortion that this supercell can't hold."], "on_the_method": {"known_error": "Only two deep acceptors' levels were checked, which were 0.06 and 0.13 eV deeper than measured."}}, "run_times": {"this_property": ["Our DFT code, r²SCAN single point, 2 runs (10 atoms): 17 s (24 k-points) and 34 s (144 k-points) on 4 vCPUs (AMD EPYC).", "Our DFT code, r²SCAN single point with band energies (10 atoms, 60 k-points, bands at 102 k-points): 25 s on 16 vCPUs (AMD EPYC).", "Our DFT code, r²SCAN single point with band energies (10 atoms, 60 k-points, bands at 11 k-points): 23 s on 4 vCPUs (AMD EPYC).", "Our DFT code, HSE06 single point with band energies (10 atoms, 48 k-points, bands at 2 k-points): 2.0 min on 32 vCPUs (AMD EPYC).", "Our DFT code, r²SCAN single point with band energies (10 atoms, 48 k-points, bands at 4 k-points): 14 s on 4 vCPUs (Intel Xeon).", "Our DFT code, r²SCAN DFPT Γ-point phonons, permittivity and Born charges with their ground state (10 atoms, 60 k-points, 540-point k-mesh for the density and further k-points of its own for the field's response): 3.2 min on 16 vCPUs (AMD EPYC).", "pydefect, finite-size charge corrections, 12 runs: 2 to 3 s each on 4 vCPUs (AMD EPYC), summing to 28 s.", "Its runs, timed or not, include those on the perfect crystal, and the semilocal search for the defect's structures."]}}